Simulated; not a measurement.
{"formula": "HfO2", "space_group": "P4_2/nmc", "property": "a dopant's or impurity's charge states, levels and formation energy", "of": {"defect": "interstitial Ti"}, "series": ["Guests between the atoms in HfO2 (P4_2/nmc)", "Ti between the atoms in different crystals"], "results": {"r²SCAN": {"method": {"name": "r²SCAN supercell at one k-point, searched from several starting structures in PBEsol, corrected for its size, and set against HSE06's band edges, with the energies of the states that are stable or nearly so from a larger supercell of 144 atoms", "program": "VASP 6.6.1 for the supercells and the alignment of the band edges, and our DFT code for the host's permittivities, gap in HSE06 and competing phases, with our own scripts for the search, the relaxations and the size correction", "known_error": "As it's run here, against 10 measured levels of interstitials (all in Si or Ge), this method was 0.08 eV off on average, or 7% of the gap (18% at worst), where guessing mid-gap is 27% off. Any that it didn't find in the gap (2) count as at its edge. That passed our mark. The tests of the method as it's run here weren't blind: the calculation, and our rules for which values count, were refined after results on those cases had been seen, though nothing was fitted to them. Formation energies were checked only for 8 interstitial 3d metals in Si, and were 0.43 eV (16%) from measured ones on average, and mostly too low.", "formation_energies": "They are VASP's, all lowered by 0.10 eV, which is our DFT code's difference from it on single points at a charge of +4, each with its own elements. That is because VASP's PAW files here are lighter."}, "values": {"host_band_gap_in_HSE06_eV": 6.37, "stable_charges": [4, 3, 2, 1, 0], "further_charges_may_be_stable": true, "transition_levels": [{"charges": "+4/+3", "above_valence_band_eV": 3.48, "below_conduction_band_eV": 2.88}, {"charges": "+3/+2", "above_valence_band_eV": 3.69, "below_conduction_band_eV": 2.67}, {"charges": "+2/+1", "above_valence_band_eV": 4.33, "below_conduction_band_eV": 2.04}, {"charges": "+1/0", "above_valence_band_eV": 4.57, "below_conduction_band_eV": 1.79}], "formation_energy_with_fermi_level_at_valence_band_top_eV": {"+4": -12.64, "+3": -9.16, "+2": -5.46, "+1": -1.14, "0": 3.43}, "formation_energy_with_fermi_level_in_mid_gap_eV": 0.09, "growth_for_these_energies": {"favours_the_defect": "most", "chemical_potentials_from_elements_at_0_K_eV": {"Ti": -0.24}, "in_equilibrium_with": ["solid HfTi₂O (structure by analogy)", "solid Ti₂O from the Materials Project"]}, "unpaired_electrons": {"+4": 0, "+3": 1, "+2": 2, "+1": 1, "0": 0}, "capture_of_a_carrier": {"charge_before": 3, "captures": "hole", "zero_phonon_line_eV": 3.48, "relaxation_energy_eV": 1.21, "mean_phonon_energy_meV": 60, "huang_rhys_factor": null, "classical_barrier_to_nonradiative_capture_eV": 1.06, "emission_peak_if_radiative_eV": 2.27, "emission_width_at_300_K_eV": 0.7}}, "bader_charges": {"method": "Bader's partition of r²SCAN's density in our DFT code, on VASP's structures and spins, in units of e. They are usually much smaller than formal charges.", "by_the_cell's_charge": {"+4": {"guest": 2.27, "nearest_neighbours": [{"element": "O", "count": 6, "mean_charge": -1.3, "in_the_perfect_crystal": -1.37}]}, "+3": {"guest": 1.94, "nearest_neighbours": [{"element": "O", "count": 6, "mean_charge": -1.33, "in_the_perfect_crystal": -1.37}]}, "+2": {"guest": 1.6, "nearest_neighbours": [{"element": "O", "count": 8, "mean_charge": -1.37, "in_the_perfect_crystal": -1.37}]}, "+1": {"guest": 1.37, "nearest_neighbours": [{"element": "O", "count": 8, "mean_charge": -1.38, "in_the_perfect_crystal": -1.37}]}, "0": {"guest": 1.16, "nearest_neighbours": [{"element": "O", "count": 8, "mean_charge": -1.38, "in_the_perfect_crystal": -1.37}]}}}, "second_code": {"method": "Our DFT code repeated the stable states in r²SCAN as single points on VASP's structures and spins, with its own PAW files and its own energies of the elements. It then searched each for a lower electronic state, with the spin free and the atoms held. The structures, the band edges, any change in a larger supercell and any hydrogen-like estimate are taken from the first calculation, so those aren't checked.", "levels_above_valence_band": {"(+4/+3)": {"VASP_eV": 3.48, "dft_eV": 3.49, "difference_as_percent_of_the_gap": 0.2}, "(+3/+2)": {"VASP_eV": 3.69, "dft_eV": 3.71, "difference_as_percent_of_the_gap": 0.3}, "(+2/+1)": {"VASP_eV": 4.33, "dft_eV": 4.38, "difference_as_percent_of_the_gap": 0.8}, "(+1/0)": {"VASP_eV": 4.57, "dft_eV": 4.55, "difference_as_percent_of_the_gap": -0.3}}, "formation_energy_from_the_elements_in_mid_gap": {"VASP_eV": -0.06, "dft_eV": -0.15}, "search_by_charge": {"+4": "It found no state more than 0.05 eV lower.", "+3": "It found no state more than 0.05 eV lower.", "+2": "It found no state more than 0.05 eV lower.", "+1": "It found no state more than 0.05 eV lower.", "0": "It found no state more than 0.05 eV lower."}}, "g0w0": {"method": "Our DFT code ran G₀W₀ from r²SCAN, without spin–orbit coupling, on the host's own cell, with a k-mesh of 4×4×3, and on the defect's closed shells, with the supercell's 60 sites and one k-point. A closed shell's quasiparticle gives the level with the atoms held, and our own code corrects that for the cell's size, taking its charge as a point. VASP's energy of the relaxation that follows is added where an electron leaves, and subtracted where one arrives. A level that takes several electrons at once is the mean of its steps. These levels weren't converged in the cell's size or checked against measurements, and a d or f level can depend strongly on the functional from which G₀W₀ starts.", "host's_gap_eV": 6.73, "levels": {"(+4/+3)": {"r²SCAN's_level_as_percent_of_HSE06's_gap": 55, "G₀W₀'s_level_above_its_valence_band_eV": 3.57, "as_percent_of_its_gap": 53, "steps": [{"from_charge": 4, "to_charge": 3, "G₀W₀'s_level_with_the_atoms_held_eV": 4.92, "r²SCAN's_relaxation_energy_eV": 1.4, "change_in_a_larger_supercell_eV": 0.06}]}, "(+1/0)": {"r²SCAN's_level_as_percent_of_HSE06's_gap": 72, "G₀W₀'s_level_above_its_valence_band_eV": 4.8, "as_percent_of_its_gap": 71, "steps": [{"from_charge": 0, "to_charge": 1, "G₀W₀'s_level_with_the_atoms_held_eV": 4.0, "r²SCAN's_relaxation_energy_eV": 0.8, "change_in_a_larger_supercell_eV": -0.01}]}}}}, "HSE06": {"method": {"name": "HSE06 supercell at one k-point, with the atoms relaxed from where r²SCAN left them after a search in PBEsol, and corrected for its size, with r²SCAN's changes of energy in a larger supercell of 144 atoms", "program": "Our DFT code, after the semilocal runs in VASP 6.6.1, with our own scripts for the search, the relaxations and the size correction", "known_error": "As it's run here, against 9 measured levels of interstitials (all in Si or Ge), this method was 0.13 eV off on average, or 12% of the gap (28% at worst), where guessing mid-gap is 26% off. Any that it didn't find in the gap (2) count as at its edge. That missed our pass mark, since it lacked over a fifth of the levels. It gave no value for 1 more. The tests of the method as it's run here weren't blind: the calculation, and our rules for which values count, were refined after results on those cases had been seen, though nothing was fitted to them."}, "values": {"host_band_gap_eV": 6.33, "stable_charges": [4, 3, 2, 1, 0], "further_charges_may_be_stable": true, "transition_levels": [{"charges": "+4/+3", "above_valence_band_eV": 3.38, "below_conduction_band_eV": 2.96}, {"charges": "+3/+2", "above_valence_band_eV": 3.76, "below_conduction_band_eV": 2.57}, {"charges": "+2/+1", "above_valence_band_eV": 4.48, "below_conduction_band_eV": 1.85}, {"charges": "+1/0", "above_valence_band_eV": 4.75, "below_conduction_band_eV": 1.58}], "capture_of_a_carrier": {"charge_before": 3, "captures": "hole", "zero_phonon_line_eV": 3.38, "relaxation_energy_eV": 1.18, "mean_phonon_energy_meV": 63, "huang_rhys_factor": null, "classical_barrier_to_nonradiative_capture_eV": 1.01, "emission_peak_if_radiative_eV": 2.19, "emission_width_at_300_K_eV": 0.7}}}, "DD-RSH-CAM": {"method": {"name": "DD-RSH-CAM supercell at one k-point, with the atoms relaxed from where r²SCAN left them after a search in PBEsol, and corrected for its size, with r²SCAN's changes of energy in a larger supercell of 144 atoms", "program": "Our DFT code, after the semilocal runs in VASP 6.6.1, with our own scripts for the search, the relaxations and the size correction", "known_error": "As it's run here, against 9 measured levels of interstitials (all in Si or Ge), this method was 0.23 eV off on average, or 20% of the gap (54% at worst), and mostly too high, where guessing mid-gap is 26% off. Any that it didn't find in the gap (2) count as at its edge. That missed our pass mark, since it lacked over a fifth of the levels. It gave no value for 1 more. The tests of the method as it's run here weren't blind: the calculation, and our rules for which values count, were refined after results on those cases had been seen, though nothing was fitted to them."}, "values": {"host_band_gap_eV": 7.35, "stable_charges": [4, 3, 2, 1, 0], "further_charges_may_be_stable": true, "transition_levels": [{"charges": "+4/+3", "above_valence_band_eV": 3.97, "below_conduction_band_eV": 3.37}, {"charges": "+3/+2", "above_valence_band_eV": 4.44, "below_conduction_band_eV": 2.91}, {"charges": "+2/+1", "above_valence_band_eV": 5.34, "below_conduction_band_eV": 2.01}, {"charges": "+1/0", "above_valence_band_eV": 5.58, "below_conduction_band_eV": 1.77}]}}}, "formation_energy_from_the_elements_in_mid_gap": {"about": "The guest comes from its element at 0 K, and any atom that it replaces returns to its own, so no compound limits their chemical potentials. The Fermi level is in the middle of HSE06's gap, and each method has its own lowest charge there. The elements have r²SCAN's structures and magnetic orders in each method, but for weak moments and moves worth under 0.05 eV, and any change that r²SCAN found in a larger supercell is added in each. Unless it's noted otherwise, the r²SCAN and rev-vdW-DF2 values are VASP's, shifted by our DFT code's difference from it on single points in r²SCAN. The HSE06 value comes from the same code and supercells as its levels, with no dispersion forces. The rev-vdW-DF2 value comes from single points in VASP on r²SCAN's structures and spins, at each charge within 0.5 eV of the lowest in r²SCAN. HSE06's and rev-vdW-DF2's formation energies haven't been checked against measurements. HSE06's value rests on elemental Ti, and a hybrid is poorly suited to a metal with partly filled d bands.", "r²SCAN": {"program": "VASP, shifted towards our DFT code", "charge": 4, "energy_eV": -0.15}, "HSE06": {"program": "our DFT code", "charge": 4, "energy_eV": -0.42, "by_charge_with_fermi_level_at_valence_band_top_eV": {"+4": -13.09, "+3": -9.71, "+2": -5.95, "+1": -1.47, "0": 3.29}}, "rev-vdW-DF2": {"program": "VASP, shifted towards our DFT code", "charge": 4, "energy_eV": 0.2}, "agreement": {"on_the_sign": "they disagree", "spread_eV": 0.62, "spread_as_percent_of_the_mean_size": 242}}, "explaining_quantities": {"about": "These are for the first supercell, and the charges that came out stable, except those whose energy is only an estimate. Each functional relaxes from the last one's structure, and stops once it's predicted to gain under 8 meV more (16 in r²SCAN, after its first step), so distances may be a few hundredths of an Å off its own minimum, or still the last one's. One k-point can split bonds that should be equal, by as much as 6% for a soft centre in a narrow gap, and so a splitting of that size doesn't show a real distortion. A guest's move off its site may be false too. Orbitals are Kohn–Sham ones at the supercell's one k-point, which misses the band edges, and count from that functional's own valence-band top with no correction for the cell's charge, so they aren't transition levels. The nearest atoms needn't all be bonded.", "host_band_edges_on_r²SCAN's_structure_with_the_mean_potentials_aligned": {"r²SCAN": {"valence_band_top_eV": 0.0, "conduction_band_bottom_eV": 5.25}, "HSE06": {"valence_band_top_eV": -0.68, "conduction_band_bottom_eV": 5.68}}, "host_static_permittivity_in_r²SCAN_principal_values": [16.7, 175.3, 175.3], "r²SCAN": {"moments_and_shares": "within VASP's atomic spheres", "by_charge": {"+4": {"nearest_atoms_Å": {"O": [1.91, 1.92, 1.93, 1.93, 1.95, 1.95]}, "largest_move_of_a_host_atom_Å": 0.85, "the_cell's_moment_μB": 0, "highest_filled_orbital": {"eV": -0.03, "percent_on_the_guest": 0}, "lowest_empty_orbital": {"eV": 3.53, "percent_on_the_guest": 72}}, "+3": {"nearest_atoms_Å": {"O": [1.92, 1.92, 1.98, 1.98, 2.1, 2.1]}, "largest_move_of_a_host_atom_Å": 0.49, "the_cell's_moment_μB": 1, "moment_on_the_guest_μB": 0.69, "highest_filled_orbital": {"eV": 2.45, "percent_on_the_guest": 64}, "lowest_empty_orbital": {"eV": 3.7, "percent_on_the_guest": 67}}, "+2": {"nearest_atoms_Å": {"O": [2.1, 2.1, 2.1, 2.1, 2.3, 2.3, 2.31, 2.31]}, "largest_move_of_a_host_atom_Å": 0.23, "the_cell's_moment_μB": 2, "moment_on_the_guest_μB": 1.32, "highest_filled_orbital": {"eV": 2.54, "percent_on_the_guest": 66}, "lowest_empty_orbital": {"eV": 3.78, "percent_on_the_guest": 46}}, "+1": {"nearest_atoms_Å": {"O": [2.15, 2.15, 2.15, 2.15, 2.29, 2.29, 2.29, 2.29], "Hf": [2.67, 2.68, 2.68, 2.68]}, "largest_move_of_a_host_atom_Å": 0.24, "the_cell's_moment_μB": 1, "moment_on_the_guest_μB": 0.66, "highest_filled_orbital": {"eV": 3.16, "percent_on_the_guest": 52}, "lowest_empty_orbital": {"eV": 4.19, "percent_on_the_guest": 46}}, "0": {"nearest_atoms_Å": {"O": [2.16, 2.16, 2.16, 2.16, 2.29, 2.29, 2.3, 2.3], "Hf": [2.66, 2.66, 2.66, 2.66]}, "largest_move_of_a_host_atom_Å": 0.13, "the_cell's_moment_μB": 0, "highest_filled_orbital": {"eV": 3.54, "percent_on_the_guest": 51}, "lowest_empty_orbital": {"eV": 5.42, "percent_on_the_guest": 1}}}}, "HSE06": {"moments_and_shares": "Hirshfeld's and Voronoi's, in our DFT code", "by_charge": {"+4": {"nearest_atoms_Å": {"O": [1.89, 1.9, 1.9, 1.91, 1.94, 1.94]}, "largest_move_of_a_host_atom_Å": 0.83, "the_cell's_moment_μB": 0, "highest_filled_orbital": {"eV": -0.1, "percent_on_the_guest": 0}, "lowest_empty_orbital": {"eV": 4.86, "percent_on_the_guest": 57}}, "+3": {"nearest_atoms_Å": {"O": [1.91, 1.91, 1.98, 1.98, 2.08, 2.08]}, "largest_move_of_a_host_atom_Å": 0.49, "the_cell's_moment_μB": 1, "moment_on_the_guest_μB": 0.68, "highest_filled_orbital": {"eV": 2.49, "percent_on_the_guest": 60}, "lowest_empty_orbital": {"eV": 5.14, "percent_on_the_guest": 48}}, "+2": {"nearest_atoms_Å": {"O": [2.1, 2.1, 2.1, 2.1, 2.28, 2.29, 2.29, 2.29]}, "largest_move_of_a_host_atom_Å": 0.24, "the_cell's_moment_μB": 2, "moment_on_the_guest_μB": 1.27, "highest_filled_orbital": {"eV": 2.69, "percent_on_the_guest": 60}, "lowest_empty_orbital": {"eV": 5.08, "percent_on_the_guest": 32}}, "+1": {"nearest_atoms_Å": {"O": [2.15, 2.15, 2.15, 2.15, 2.27, 2.27, 2.27, 2.27], "Hf": [2.68, 2.68, 2.68]}, "largest_move_of_a_host_atom_Å": 0.25, "the_cell's_moment_μB": 1, "moment_on_the_guest_μB": 0.64, "highest_filled_orbital": {"eV": 3.61, "percent_on_the_guest": 46}, "lowest_empty_orbital": {"eV": 5.56, "percent_on_the_guest": 33}}, "0": {"nearest_atoms_Å": {"O": [2.16, 2.16, 2.16, 2.16, 2.27, 2.28, 2.28, 2.28], "Hf": [2.66, 2.66, 2.66, 2.67]}, "largest_move_of_a_host_atom_Å": 0.14, "the_cell's_moment_μB": 0, "highest_filled_orbital": {"eV": 4.06, "percent_on_the_guest": 45}, "lowest_empty_orbital": {"eV": 6.51, "percent_on_the_guest": 1}}}}, "DD-RSH-CAM": {"moments_and_shares": "Hirshfeld's and Voronoi's, in our DFT code", "by_charge": {"+4": {"nearest_atoms_Å": {"O": [1.89, 1.9, 1.91, 1.91, 1.93, 1.93]}, "largest_move_of_a_host_atom_Å": 0.83, "the_cell's_moment_μB": 0, "highest_filled_orbital": {"eV": -0.11, "percent_on_the_guest": 0}, "lowest_empty_orbital": {"eV": 5.98, "percent_on_the_guest": 54}}, "+3": {"nearest_atoms_Å": {"O": [1.91, 1.91, 1.98, 1.98, 2.08, 2.08]}, "largest_move_of_a_host_atom_Å": 0.51, "the_cell's_moment_μB": 1, "moment_on_the_guest_μB": 0.71, "highest_filled_orbital": {"eV": 2.23, "percent_on_the_guest": 62}, "lowest_empty_orbital": {"eV": 6.29, "percent_on_the_guest": 42}}, "+2": {"nearest_atoms_Å": {"O": [2.09, 2.09, 2.09, 2.09, 2.29, 2.29, 2.29, 2.29]}, "largest_move_of_a_host_atom_Å": 0.24, "the_cell's_moment_μB": 2, "moment_on_the_guest_μB": 1.33, "highest_filled_orbital": {"eV": 2.69, "percent_on_the_guest": 62}, "lowest_empty_orbital": {"eV": 6.24, "percent_on_the_guest": 26}}, "+1": {"nearest_atoms_Å": {"O": [2.14, 2.14, 2.15, 2.15, 2.27, 2.28, 2.28, 2.28], "Hf": [2.68, 2.68, 2.68]}, "largest_move_of_a_host_atom_Å": 0.25, "the_cell's_moment_μB": 1, "moment_on_the_guest_μB": 0.69, "highest_filled_orbital": {"eV": 4.06, "percent_on_the_guest": 45}, "lowest_empty_orbital": {"eV": 6.71, "percent_on_the_guest": 28}}, "0": {"nearest_atoms_Å": {"O": [2.15, 2.15, 2.15, 2.15, 2.28, 2.28, 2.28, 2.28], "Hf": [2.66, 2.66, 2.66, 2.66]}, "largest_move_of_a_host_atom_Å": 0.14, "the_cell's_moment_μB": 0, "highest_filled_orbital": {"eV": 4.41, "percent_on_the_guest": 46}, "lowest_empty_orbital": {"eV": 7.52, "percent_on_the_guest": 1}}}}}, "structure": {"host": {"relaxed_in": "r²SCAN", "relaxed_by": "our DFT code", "origin_choice": 2, "cell": {"a": 3.576, "c": 5.202}, "sites": [["Hf", "2a", 0.75, 0.25, 0.75], ["O", "4d", 0.25, 0.25, 0.0538]], "starting_structure": "a calculated one from the Materials Project"}, "defect_in_r²SCAN": {"supercell_vectors_Å": [[3.576, 7.153, -5.202], [3.576, 7.153, 5.202], [7.153, -3.576, -5.202]], "the_16_nearest_atoms_from_the_guest_by_charge_Å": {"+4": [["O", -1.9, 0.0, -0.17], ["O", 1.91, 0.0, -0.18], ["O", 0.03, -1.47, -1.25], ["O", -0.03, 1.47, -1.25], ["O", -0.01, -1.41, 1.34], ["O", 0.01, 1.42, 1.33], ["Hf", 0.0, 0.0, -2.76], ["Hf", 2.0, 1.91, 0.8], ["Hf", -2.0, -1.92, 0.8], ["Hf", 2.05, -1.86, 0.83], ["Hf", -2.04, 1.87, 0.83], ["O", 1.89, -0.04, 2.33], ["O", -1.88, 0.05, 2.34], ["Hf", 0.0, 0.0, 3.28], ["O", -1.94, -0.17, -3.01], ["O", 1.95, 0.15, -3.04]], "+3": [["O", 1.87, -0.06, -0.41], ["O", -1.87, 0.06, -0.41], ["O", 0.03, 1.53, 1.26], ["O", -0.03, -1.53, 1.26], ["O", 0.16, 1.66, -1.28], ["O", -0.16, -1.67, -1.27], ["Hf", 0.0, 0.0, -2.58], ["Hf", 1.94, 1.98, 0.51], ["Hf", -1.94, -1.99, 0.5], ["O", -1.85, 0.14, 2.14], ["O", 1.85, -0.13, 2.14], ["Hf", -2.07, 1.88, 0.67], ["Hf", 2.06, -1.88, 0.67], ["Hf", 0.0, 0.0, 3.11], ["O", -1.89, -0.11, -3.18], ["O", 1.89, 0.1, -3.18]], "+2": [["O", -1.88, 0.01, -0.94], ["O", 1.88, -0.01, -0.94], ["O", 0.0, 1.88, 0.94], ["O", -0.01, -1.88, 0.94], ["O", 1.68, -0.01, 1.58], ["O", 0.01, 1.68, -1.58], ["O", -1.68, 0.01, 1.58], ["O", -0.01, -1.68, -1.58], ["Hf", 1.92, 1.94, -0.02], ["Hf", 1.94, -1.93, 0.02], ["Hf", -1.95, 1.92, 0.02], ["Hf", -1.93, -1.94, -0.02], ["Hf", 0.0, 0.0, 2.83], ["Hf", 0.0, 0.0, -2.83], ["O", 0.04, -1.86, 3.64], ["O", 1.86, 0.04, -3.64]], "+1": [["O", -1.92, 0.01, -0.96], ["O", 1.92, -0.01, -0.96], ["O", 0.01, 1.92, 0.96], ["O", -0.01, -1.92, 0.96], ["O", 0.01, 1.67, -1.57], ["O", 1.67, -0.01, 1.57], ["O", -1.67, 0.0, 1.57], ["O", 0.0, -1.67, -1.57], ["Hf", 1.89, 1.89, -0.02], ["Hf", -1.89, 1.89, 0.02], ["Hf", 1.89, -1.9, 0.02], ["Hf", -1.9, -1.89, -0.02], ["Hf", 0.0, 0.0, 2.84], ["Hf", 0.0, 0.0, -2.84], ["O", -0.04, 1.87, 3.64], ["O", 0.03, -1.87, 3.64]], "0": [["O", -1.9, 0.01, -1.03], ["O", 1.9, -0.01, -1.03], ["O", 0.01, 1.9, 1.03], ["O", -0.01, -1.9, 1.03], ["O", 0.0, 1.72, -1.52], ["O", -1.72, 0.0, 1.52], ["O", 1.72, -0.01, 1.52], ["O", 0.0, -1.72, -1.52], ["Hf", 1.88, 1.88, -0.02], ["Hf", -1.88, 1.88, 0.02], ["Hf", 1.88, -1.88, 0.02], ["Hf", -1.88, -1.88, -0.02], ["Hf", 0.0, 0.0, 2.73], ["Hf", 0.0, 0.0, -2.73], ["O", 1.84, 0.04, -3.66], ["O", 0.04, -1.85, 3.66]]}}}, "notes": {"on all the methods": ["Charges from +4 to 0 were calculated, in a supercell of 60 atoms whose images lie 9.5 Å apart. There, at one mean-value k-point, away from Γ, VASP relaxed 49 defect structures with PBEsol, and then, with r²SCAN, the best at each charge that the defect held. A relaxation stops, often at its first step in the second functional, once it is predicted to gain under 4 meV more in the first or 8 meV in the second (16 after its first step), and that gain is counted. One that runs out of steps may have up to 50 meV left. The size correction (after Kumagai and Oba) uses a static permittivity of 17 to 175 by axis. Of the structures in PBEsol, 28 began from random places, at charges of +4, +3, +2, +1 and 0. Where PBEsol left other forms near the best there, the lowest few were relaxed in r²SCAN too. Last, five in PBEsol began from the best structure of a nearby charge. That stage, with its finds carried to nearby charges, lowered the first supercell's own state by 0.21 eV at +4. Since the first supercell's size can decide between close structures, one more of them, at a charge of +3, was relaxed in r²SCAN in a larger one too. No clearly lower state came of that.", "Only its likeliest places and some random ones were calculated, so a lower one may have been missed.", "A guest that takes a host atom's site, and leaves that atom between the others, can count as this defect too, but the search often misses such forms. The values aren't compared with those of the two as separate defects, which may cost less.", "Only the nearest neighbours are listed, so longer bonds may be left out.", "Every value leaves out spin–orbit coupling, which in r²SCAN hardly changes the host's gap.", "The host was relaxed with its symmetry kept. On a coarser k-mesh that both codes took, VASP's gap with the supercell's PAW files differs from our DFT code's in HSE06 by −0.059 eV (−0.9%), and in DD-RSH-CAM by −0.156 eV (−2.1%). The conduction-band bottom is set by our DFT code's gap, so depths below it from VASP's cells would change by as much against VASP's own.", "DD-RSH-CAM's share of exact exchange comes from the electronic permittivity in r²SCAN, and wasn't made self-consistent. Fitted to the screening in the random-phase approximation on r²SCAN's bands, its inverse range is 1.53 Å⁻¹.", "The search can still miss a lower structure. In 91 settled defects of a random sample, twelve further random starting structures at each charge that they held lowered the least energy at some Fermi level by over 0.1 eV in 11, in r²SCAN's first supercell. The median of those falls was 0.4 eV (17% of the gap), and the largest 1.9 eV. Counting unstable charges too, 27 of 424 states fell by over 0.1 eV. This record's values include no such further random structures.", "At a charge of +4, the stage with random starts replaced the search's earlier state, for a gain of under 0.5 eV. That earlier state didn't go on to any larger supercell or hybrid, where it could be the lower. ", "To scale any error here, 0.1 eV is 1.6% of this crystal's gap in HSE06. The tests and other runs of ours that the methods' notes cite mostly used earlier builds of the programs."], "on r²SCAN": ["Aligned by the mean electrostatic potential, HSE06's valence-band top lies 0.68 eV below r²SCAN's, and its conduction-band bottom 0.43 eV above r²SCAN's, whose gap is 5.25 eV with the supercell's settings. Unless it is said below, a deep level stays put while those edges move, so its depth changes by that edge's shift.", "With r²SCAN, VASP also relaxed the states that are stable or nearly so in a larger supercell, of 144 atoms whose images lie 12.6 Å apart, and corrected them likewise. That changed their energies by −0.36 eV at +4, −0.30 eV at +3, −0.06 eV at +2, +0.20 eV at +1 and +0.19 eV at 0. The results include those changes, while the structures and the relaxation that follows a capture are the first cell's. Any other charge takes the change of the nearest one that was repeated. Counting from the valence-band top, the first cell alone gave (+4/+3) at 3.43 eV; (+3/+2) at 3.45 eV; (+2/+1) at 4.07 eV; (+1/0) at 4.58 eV. A still larger cell might move (+3/+2), (+2/+1) and the formation energy by up to as much again, either way.", "At a charge of +4, it has 6 O at 1.91 to 1.95 Å, and one Hf atom has moved 0.8 Å away from it. At a charge of +3, with one unpaired electron and 71% of the atoms' spin on one Ti, it has 6 O at 1.92 to 2.10 Å. At a charge of +2, with two unpaired electrons and 73% of the atoms' spin on one Ti, it has 8 O at 2.10 to 2.31 Å. At a charge of +1, with one unpaired electron and 73% of the atoms' spin on one Ti, it has 8 O at 2.15 to 2.29 Å. At a charge of 0, it has 8 O at 2.16 to 2.30 Å.", "From its element at 0 K, whatever else that would form, it costs 0.24 eV less.", "At a charge of +3 the defect can capture a hole from the valence-band top, which frees 3.48 eV. The atoms then move, by 6.7 amu^½ Å in mass-weighted distance, and give 1.21 eV to phonons, so the emission peaks at 2.27 eV. Of that relaxation, 0.42 eV is the correction for the cell's size, mostly for the ions' polarisation beyond it. The motion and its forces are only those within the cell. By the forces that set off that motion, the phonons' mean energy is 60 meV. That makes the band 0.63 eV wide at half its height in the cold, and 0.70 eV at 300 K. The two states' parabolas cross 1.1 eV up, which is the classical barrier to capture without light. Any error in HSE06's gap passes into these energies. Stiff modes rule the phonons' mean energy, and far softer ones the atoms' motion, so that Huang–Rhys factor can't be trusted. This isn't the light of a transition within Ti's own d or f shells, which wasn't calculated. The hole is taken from its band's edge, though by this method it first traps itself in this crystal, by 0.58 eV, which would lower the zero-phonon line by as much. In our tests of an earlier version of this method in GaN, emission peaks were 0.15 to 0.9 eV too low, or 4 to 26% of its gap.", "Where Ti has a partly filled d or f shell, its levels are less sure, since r²SCAN misplaces such a shell. No run was made at a negative charge, since the search stops where PBEsol shows no level of the defect's own for more electrons, so such a state isn't ruled out.", "O₂ is taken as no richer than at 1000 K and 1 bar, and all else is at 0 K. With the Fermi level less than 3.16 eV above the valence-band top its energy is below zero, so it would form until it had pushed the Fermi level back.", "The charge +3 is stable by only 0.11 eV, which is within this method's error, so it may not be stable at all. HSE06 often makes so wide a gap too narrow, by a few tenths of an eV or, in the widest, by over 2 eV, so levels may lie further from one edge or both than is given, and one just inside the true gap may be missed. The edges' error also passes into the formation energies of charged states, and of those with a shallow or localised carrier.", "The chemical potentials rest on energies at 0 K in r²SCAN, by our DFT code, of the elements, the host and any competing phases, each relaxed within its symmetry and searched for lower magnetic states in small cells. Those phases were picked from lists of known and predicted crystals by earlier calculations and learned potentials' estimates, so one may have been missed. Unmeasured cells that seem to be only the host with a little of the guest weren't counted.", "The potentials depend on a compound of which our lists have no measured structure. If it isn't really so stable, the defect would usually cost less."], "on HSE06": ["Our DFT code then relaxed the perfect cell and six of the defect's structures in HSE06, on the same lattice. The perfect cell's atoms moved by up to 0.02 Å, which gained 0.04 eV, and the defect's structures were given the same moves beforehand. The valence-band top and the gap of 6.33 eV are HSE06's by our DFT code for the crystal's own cell, whose atoms were relaxed likewise, but on a k-mesh and with its symmetry kept. That narrowed the gap by 0.03 eV.", "At each structure's end our DFT code searched for a lower electronic state, with the net spin free. The atoms were held in that search, so it can miss a state that is lower only once they have moved. For the states that count it found none more than 0.03 eV lower.", "With r²SCAN, VASP also relaxed the states that are stable or nearly so in a larger supercell, of 144 atoms whose images lie 12.6 Å apart, and corrected them likewise. That changed their energies by −0.36 eV at +4, −0.30 eV at +3, −0.06 eV at +2, +0.20 eV at +1 and +0.19 eV at 0. HSE06 wasn't run in that cell, and its energies at those charges are given the same changes. A still larger cell might move a level by up to as much again, either way. Any other charge takes the change of the nearest one that was repeated.", "As the Fermi level rises through the gap, the defect's charge goes from +4 to +3, then +2, then +1, then 0. (+4/+3) lies 3.38 eV above the valence-band top and 2.96 eV below the conduction-band bottom. (+3/+2) lies 3.76 eV above the valence-band top and 2.57 eV below the conduction-band bottom. (+2/+1) lies 4.48 eV above the valence-band top and 1.85 eV below the conduction-band bottom. (+1/0) lies 4.75 eV above the valence-band top and 1.58 eV below the conduction-band bottom. No negative state was found to be stable in the gap.", "Counting from the valence-band top, the study from r²SCAN's energies, in HSE06's gap of 6.37 eV on r²SCAN's structure, has (+4/+3) at 3.48 eV; (+3/+2) at 3.69 eV; (+2/+1) at 4.33 eV; (+1/0) at 4.57 eV.", "At a charge of +4, it has 6 O at 1.89 to 1.94 Å, and one Hf atom has moved 0.8 Å away from it. At a charge of +3, with one unpaired electron and 68% of the atoms' spin on one Ti, it has 6 O at 1.91 to 2.08 Å. At a charge of +2, with two unpaired electrons and 64% of the atoms' spin on one Ti, it has 8 O at 2.10 to 2.29 Å. At a charge of +1, with one unpaired electron and 64% of the atoms' spin on one Ti, it has 8 O at 2.15 to 2.27 Å. At a charge of 0, it has 8 O at 2.16 to 2.28 Å.", "The defect's own relaxation in HSE06 gained 0.04 eV at +4, 0.03 eV at +3, 0.01 eV at +2, 0.01 eV at +1 and 0.01 eV at 0.", "At a charge of +3 the defect can capture a hole from the valence-band top, which frees 3.38 eV. The atoms then move, by 6.6 amu^½ Å in mass-weighted distance, and give 1.18 eV to phonons, so the emission peaks at 2.19 eV. Of that relaxation, 0.39 eV is the correction for the cell's size, mostly for the ions' polarisation beyond it. The motion and its forces are only those within the cell. By the forces that set off that motion, the phonons' mean energy is 63 meV. That makes the band 0.64 eV wide at half its height in the cold, and 0.70 eV at 300 K. The two states' parabolas cross 1.0 eV up, which is the classical barrier to capture without light. Any error in HSE06's gap passes into these energies. Stiff modes rule the phonons' mean energy, and far softer ones the atoms' motion, so that Huang–Rhys factor can't be trusted. This isn't the light of a transition within Ti's own d or f shells, which wasn't calculated. This hybrid's light, as it's calculated here, wasn't checked against measurement.", "Where Ti has a partly filled d or f shell, its levels are less sure, since its starting structures and spins come from semilocal functionals, and a hybrid too can misplace such a shell. No run was made at a negative charge, since the search stops where PBEsol shows no level of the defect's own for more electrons, so such a state isn't ruled out.", "HSE06 often makes so wide a gap too narrow, by a few tenths of an eV or, in the widest, by over 2 eV, so levels may lie further from one edge or both than is given, and one just inside the true gap may be missed."], "on DD-RSH-CAM": ["Our DFT code then relaxed the perfect cell and six of the defect's structures in DD-RSH-CAM, on the same lattice. The perfect cell's atoms moved by up to 0.02 Å, which gained 0.02 eV, and the defect's structures were given the same moves beforehand. The valence-band top and the gap of 7.35 eV are DD-RSH-CAM's by our DFT code for the crystal's own cell, whose atoms were relaxed likewise, but on a k-mesh and with its symmetry kept. That narrowed the gap by 0.01 eV. DD-RSH-CAM's share of exact exchange falls from 100% at short range to 21% at long range, which is the inverse of the crystal's electronic permittivity, and is half way between at 0.3 Å. Where a band edge is made of d levels whose shell isn't full, DD-RSH-CAM's gap can be far too wide: by 1 to 3 eV in the monoxides from MnO to NiO (Liu et al., 2020, J. Phys.: Condens. Matter 32, 015502). In our tests it is 0.7 eV too wide in TiO₂, whose shell is empty, and in LiCoO₂, whose cobalt has no moment, it is 6.5 eV where HSE06 gives 4.2.", "At each structure's end our DFT code searched for a lower electronic state, with the net spin free. The atoms were held in that search, so it can miss a state that is lower only once they have moved. For the states that count it found none more than 0.03 eV lower.", "With r²SCAN, VASP also relaxed the states that are stable or nearly so in a larger supercell, of 144 atoms whose images lie 12.6 Å apart, and corrected them likewise. That changed their energies by −0.36 eV at +4, −0.30 eV at +3, −0.06 eV at +2, +0.20 eV at +1 and +0.19 eV at 0. DD-RSH-CAM wasn't run in that cell, and its energies at those charges are given the same changes. A still larger cell might move a level by up to as much again, either way. Any other charge takes the change of the nearest one that was repeated.", "No negative state was found to be stable in the gap.", "Counting from the valence-band top, the study from r²SCAN's energies, in HSE06's gap of 6.4 eV, has (+4/+3) at 3.48 eV; (+3/+2) at 3.69 eV; (+2/+1) at 4.33 eV; (+1/0) at 4.57 eV. That puts (+4/+3) 2.88 eV, (+3/+2) 2.67 eV, (+2/+1) 2.04 eV and (+1/0) 1.79 eV below HSE06's conduction-band bottom.", "At a charge of +4, it has 6 O at 1.89 to 1.93 Å, and one Hf atom has moved 0.8 Å away from it. At a charge of +3, with one unpaired electron and 71% of the atoms' spin on one Ti, it has 6 O at 1.91 to 2.08 Å. At a charge of +2, with two unpaired electrons and 67% of the atoms' spin on one Ti, it has 8 O at 2.09 to 2.29 Å. At a charge of +1, with one unpaired electron and 69% of the atoms' spin on one Ti, it has 8 O at 2.14 to 2.28 Å. At a charge of 0, it has 8 O at 2.15 to 2.28 Å.", "The defect's own relaxation in DD-RSH-CAM gained 0.07 eV at +4, 0.05 eV at +3, 0.01 eV at +2, 0.01 eV at +1 and 0.01 eV at 0.", "Of that relaxation, 0.42 eV is the correction for the cell's size, mostly for the ions' polarisation beyond it. The motion and its forces are only those within the cell. By the forces that set off that motion, the phonons' mean energy is 66 meV. That makes the band 0.72 eV wide at half its height in the cold, and 0.78 eV at 300 K. The two states' parabolas cross 1.1 eV up, which is the classical barrier to capture without light. Any error in DD-RSH-CAM's gap passes into these energies. Stiff modes rule the phonons' mean energy, and far softer ones the atoms' motion, so that Huang–Rhys factor can't be trusted. This isn't the light of a transition within Ti's own d or f shells, which wasn't calculated. This hybrid's light, as it's calculated here, wasn't checked against measurement.", "Where Ti has a partly filled d or f shell, its levels are less sure, since its starting structures and spins come from semilocal functionals, and a hybrid too can misplace such a shell. No run was made at a negative charge, since the search stops where PBEsol shows no level of the defect's own for more electrons, so such a state isn't ruled out."]}, "run_times": ["HSE06 single point, with a search for lower states, in our DFT code, 2 runs (60 to 61 atoms): 139 to 285 s each on 8 vCPUs (AMD EPYC).", "HSE06 relaxation, with a search for lower states, in our DFT code, 8 runs (60 to 61 atoms): 189 to 2,927 s each on 8 vCPUs (AMD EPYC, Intel Xeon).", "HSE06 band edges of the host in our DFT code (6 atoms): 10 s on 16 vCPUs (AMD EPYC).", "HSE06 relaxation of the host's own cell in our DFT code (6 atoms): 26 s on 8 vCPUs (Intel Xeon).", "HSE06 band edges of the host in our DFT code (6 atoms): 33 s on 8 vCPUs (Intel Xeon).", "DD-RSH-CAM single point, with a search for lower states, in our DFT code, 2 runs (60 to 61 atoms): 399 to 470 s each on 8 vCPUs (AMD EPYC, Intel Xeon).", "DD-RSH-CAM relaxation, with a search for lower states, in our DFT code, 8 runs (60 to 61 atoms): 292 to 2,610 s each on 8 vCPUs (AMD EPYC, Intel Xeon).", "DD-RSH-CAM band edges of the host in our DFT code (6 atoms): 11 s on 16 vCPUs (AMD EPYC).", "DD-RSH-CAM relaxation of the host's own cell in our DFT code (6 atoms): 35 s on 8 vCPUs (AMD EPYC).", "DD-RSH-CAM band edges of the host in our DFT code (6 atoms): 24 s on 8 vCPUs (AMD EPYC).", "HSE06 single point of a reference in our DFT code (2 atoms): 37 s on 8 vCPUs (AMD EPYC).", "r²SCAN single point, with a search for lower states, in our DFT code, 6 runs (60 to 61 atoms): 50 to 123 s each on 8 vCPUs (AMD EPYC, Intel Xeon).", "r²SCAN single point of a reference in our DFT code (2 atoms): 6 s on 8 vCPUs (AMD EPYC).", "G₀W₀ of the host in our DFT code (6 atoms): 6 s on 16 vCPUs (AMD EPYC).", "G₀W₀ of a doped supercell in our DFT code, 2 runs (61 atoms): 99 to 113 s each on 16 vCPUs (Intel Xeon)."]}